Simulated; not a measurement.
{"formula": "Zn2SeS", "space_group": "P3m1", "property": "point defect", "of": {"defect": "S on Se's site"}, "method": {"name": "DD-RSH-CAM supercell at one k-point, with the atoms held where r²SCAN left them after a search in PBEsol, and corrected for its size", "program": "VASP 6.6.1, with our DFT code for the band gap and the permittivities, and pydefect 0.10.1 for the correction", "known_error": "This sort of defect wasn't checked systematically, but donors' levels deeper than 0.1 eV were 0.4 eV from measured ones on average, and anion vacancies' 0.2 eV."}, "notes": ["Charges from +2 to −2 were calculated, in a supercell of 48 atoms whose images lie 10.1 Å apart. There, at one mean-value k-point, away from Γ, VASP relaxed 15 defect structures with PBEsol, and then, with r²SCAN, the best at each charge that the defect held. A relaxation stops, often at its first step in the second functional, once it is predicted to gain under 4 meV more in the first or 8 meV in the second, and that gain is counted. One that runs out of steps may have up to 50 meV left. The size correction (after Kumagai and Oba) uses a static permittivity of 8.7 to 9.2 by axis.", "An electron that might trap itself beside it wasn't sought. Only the nearest neighbours are listed, so longer bonds may be left out.", "The remaining notes are on the crystal's structure and ground state.", "The gap in r²SCAN is typically 20 to 30% too narrow, by our tests."], "caution": "The crystal's structure or ground state is in some doubt; see the notes after the results.", "values": {"host_band_gap_eV": 3.28, "stable_charges": [0], "transition_levels": []}, "structure": {"cell": {"a": 3.903, "c": 6.411}, "sites": [["Zn", "1a", 0, 0, 0], ["Zn", "1b", "1/3", "2/3", 0.4775], ["Se", "1a", 0, 0, 0.6166], ["S", "1b", "1/3", "2/3", 0.1136]], "relaxed_in": "r²SCAN", "starting_structure": "a calculated one from the Open Quantum Materials Database"}, "ground_state": {"method": "r²SCAN", "program": "our DFT code", "energy_above_hull_meV_per_atom": 16, "magnetic_order": "none"}, "notes_on_the_results": {"notes": ["VASP then ran DD-RSH-CAM on one of the defect's structures and on the perfect cell, with the atoms held. Those are the states that were stable in r²SCAN or might become so, and the hybrid hasn't tested any other charge. The valence-band top is the perfect cell's highest level, moved by r²SCAN's step from its k-point to the true top, and the gap of 3.3 eV is DD-RSH-CAM's by our DFT code. DD-RSH-CAM's share of exact exchange falls from 100% at short range to 17% at long range, which is the inverse of the crystal's electronic permittivity, and is half way between at 0.4 Å.", "The defect is neutral at every Fermi level, with no level found in the gap. No positive state was found to be stable in the gap. No negative state was found to be stable in the gap.", "Counting from the valence-band top, the study from r²SCAN's energies, in HSE06's gap of 2.7 eV, has no level in the gap.", "At a charge of 0, it has 4 Zn at 2.33 to 2.37 Å, where Se had 4 Zn at 2.42 to 2.46 Å.", "The remaining notes are on the crystal's structure and ground state.", "Another structure of this formula, one from the Materials Project in space group P-4m2, lies 6 meV per atom below the crystal."]}, "run_times": {"this_property": ["Our DFT code, r²SCAN DFPT permittivity and Born charges with their ground state (4 atoms, 240 k-points, further k-points of its own for the field's response): 21 s on 4 vCPUs (AMD EPYC).", "Our DFT code, RPA@r²SCAN dielectric matrix at one q-point with its ground state (4 atoms, 9 k-points, 759 empty bands, 150 eV screening cutoff): 16 s on 4 vCPUs (AMD EPYC).", "Our DFT code, DD-RSH-CAM single point (4 atoms, 144 k-points): 18 s on 16 vCPUs (AMD EPYC).", "Our DFT code, r²SCAN single point (4 atoms, 144 k-points): 4 s on 4 vCPUs (AMD EPYC).", "Our DFT code, HSE06 single point (4 atoms, 144 k-points): 11 s on 16 vCPUs (AMD EPYC).", "Our DFT code, r²SCAN single point with band energies (4 atoms, 288 k-points, bands at 4 k-points): 7 s on 4 vCPUs (AMD EPYC).", "Our DFT code, r²SCAN DFPT Γ-point phonons, permittivity and Born charges with their ground state (4 atoms, 240 k-points, further k-points of its own for the field's response): 36 s on 4 vCPUs (AMD EPYC).", "pydefect, finite-size charge corrections, 14 runs: 2 to 3 s each on 4 vCPUs (AMD EPYC), summing to 41 s.", "Its runs, timed or not, include those on the perfect crystal, and the semilocal search for the defect's structures."]}}